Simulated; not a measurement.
{"formula": "BaFe2S3", "space_group": "Pm", "property": "dielectric response", "method": {"name": "r²SCAN finite displacements for the vibrations and the Born charges, by forces and Berry phases, and PBEsol+U (U = 3.5 eV on Fe) perturbation theory for the electronic permittivity, at 0 K, in its magnetic order", "program": "dft", "known_error": "In our tests on magnetic insulators, nearly all with a U, PBEsol's electronic permittivity on its own structures was typically 17% above the measured one (17 crystals, whose mean errors ran from 5 to 40%), and in CrN, where it stood in as it does here, both permittivities were about 35% above those of one measured film."}, "notes": ["Those differ slightly, which adds to the error of any difference between the runs, and can by itself fail a check.", "The indices and the reflectance, at normal incidence, hold well below the gap and above the vibrations, and the polarisability is by Clausius and Mossotti's relation. A single permittivity is a mean over directions, and the single index and the reflectance follow from the mean electronic permittivity. The principal indices are listed lowest first, and the birefringence is their spread.", "Tensors have x along a and y in the plane of a and b, and a Born tensor is that of the atom at its site's listed position, with a row for each direction of the field. An element's sites are numbered in the structure's order.", "The listed frequencies are harmonic, at Γ and transverse, with each degenerate set given once. Stability away from Γ wasn't calculated.", "The static permittivity is for a cell that keeps its shape, so it leaves out any part from a piezoelectric strain.", "The remaining notes are on the crystal's structure and ground state.", "The crystal's structure is within 0.1 Å of space group Amm2.", "r²SCAN can choose the wrong magnetic order, or give one to a crystal that really has none."], "caution": "Some of these results are doubtful; see the notes after them.", "structure": {"cell": {"a": 7.314, "b": 5.238, "c": 7.32, "beta": 106}, "sites": [["Ba", "1a", 0, 0, 0], ["Ba", "1b", 0.3894, 0.5, 0.6129], ["Fe", "2c", 0.5454, 0.2394, 0.1621], ["Fe", "2c", 0.8427, 0.2397, 0.4551], ["S", "1a", 0.105, 0, 0.4717], ["S", "1a", 0.5231, 0, 0.8986], ["S", "1a", 0.5645, 0, 0.4422], ["S", "1b", 0.2905, 0.5, 0.1378], ["S", "1b", 0.8065, 0.5, 0.1934], ["S", "1b", 0.871, 0.5, 0.711]], "relaxed_in": "r²SCAN", "starting_structure": "a measured one from the Crystallography Open Database"}, "values": {"static_permittivity": 17.9, "electronic_permittivity": 8.65, "ionic_permittivity": 9.21, "refractive_index": 2.94, "principal_refractive_indices": [2.497, 2.807, 3.438], "birefringence": 0.941, "reflectance_below_the_gap": 0.242, "electronic_polarisability_Å3_per_formula_unit": 23.1, "static_permittivity_tensor": [[17.5, 0, 0.1], [0, 19.8, 0], [0.1, 0, 16.3]], "electronic_permittivity_tensor": [[6.84, 0, 0.79], [0, 11.8, 0], [0.79, 0, 7.28]], "born_charges_e": [{"site": "Ba1", "mean": 3.15, "tensor": [[3.19, 0, 0.02], [0, 3.0, 0], [0.05, 0, 3.26]]}, {"site": "Ba2", "mean": 3.21, "tensor": [[3.17, 0, -0.11], [0, 3.33, 0], [-0.11, 0, 3.12]]}, {"site": "Fe1", "mean": 0.95, "tensor": [[0.81, -0.6, 0.1], [-0.75, 1.36, -1.07], [-0.01, -0.06, 0.68]]}, {"site": "Fe2", "mean": 0.95, "tensor": [[0.67, -0.07, -0.04], [0.84, 1.37, 0.99], [0.08, 0.57, 0.8]]}, {"site": "S1", "mean": -1.72, "tensor": [[-2.4, 0, -0.12], [0, -1.53, 0], [-0.41, 0, -1.24]]}, {"site": "S2", "mean": -1.72, "tensor": [[-1.19, 0, -0.07], [0, -1.51, 0], [0.22, 0, -2.46]]}, {"site": "S3", "mean": -1.72, "tensor": [[-1.31, 0, 0.11], [0, -2.64, 0], [0.14, 0, -1.21]]}, {"site": "S4", "mean": -2.01, "tensor": [[-2.72, 0, -0.14], [0, -2.16, 0], [-0.64, 0, -1.13]]}, {"site": "S5", "mean": -0.95, "tensor": [[-0.64, 0, 0.35], [0, -1.74, 0], [0.32, 0, -0.47]]}, {"site": "S6", "mean": -2.03, "tensor": [[-1.04, 0, -0.17], [0, -2.21, 0], [0.27, 0, -2.84]]}], "infrared_active_frequencies_cm-1": [36, 59, 63, 67, 71, 76, 79, 101, 123, 128, 134, 134, 136, 150, 154, 163, 193, 204, 223, 251, 269, 270, 275, 289, 289, 313, 315, 325, 330, 350, 363, 384, 391], "permittivity_that_each_adds": [0.15, 0.1, 0.09, 0.05, 3.08, 2.41, 1.58, 0.0, 0.05, 0.12, 0.0, 0.13, 0.04, 0.0, 0.04, 0.0, 0.0, 0.0, 0.0, 0.64, 0.01, 0.07, 0.01, 0.04, 0.09, 0.01, 0.14, 0.01, 0.17, 0.1, 0.02, 0.02, 0.06], "other_optical_frequencies_cm-1": [], "highest_polar_longitudinal_frequency_cm-1": 399}, "ground_state": {"method": "r²SCAN", "program": "dft", "energy_above_hull_meV_per_atom": 0, "magnetic_order": "antiferromagnetic"}, "notes_on_the_results": {"notes": ["Perturbation theory here doesn't take r²SCAN with spin, so the electronic permittivity is PBEsol+U's, on the same structure. HSE06 gave no electronic permittivity. Its response stopped, since the state that its electrons had reached wasn't a minimum of the energy. So PBEsol stood in for HSE06, with a U of 3.5 eV on Fe. In our tests PBEsol+U's value was 8 to 34% above HSE06's in seven magnets, and 81% in one with a narrow gap, so it doesn't compare well with another crystal's in HSE06.", "Of the 9.21 that the ions add to the mean permittivity, 3.08 comes from the vibration at 71 cm⁻¹ (kinetic energy 60% Ba, 23% S and 17% Fe), 2.41 from that at 76 cm⁻¹ (59% Ba, 23% Fe and 18% S) and 1.58 from that at 79 cm⁻¹ (60% Ba, 27% Fe and 13% S). The lowest vibration that adds 0.1 or more is at 36 cm⁻¹ (64% S, 25% Fe and 11% Ba), and adds 0.15. The polar vibrations' mean frequency, weighted by what each adds and taken over inverse squares, is 79 cm⁻¹.", "The lowest optical vibration's kinetic energy is 64% S, 25% Fe and 11% Ba, and the highest one's 64% S and 36% Fe.", "With so narrow a gap the electronic permittivity can be far off.", "Whether it has a gap depends on its magnetic state, since it is a metal in at least one other that was tried.", "PBEsol+U's electronic permittivity is for the lowest filling of the d orbitals that a search found in that functional. That filling can have less symmetry than the crystal, and its tensor is averaged over its domains. No comparison wholly in PBEsol+U is given.", "The remaining notes are on the crystal's structure and ground state.", "The crystal's relaxation began in space group Cmcm with 12 atoms in the primitive cell, and didn't keep that symmetry.", "Without a U, the gap in r²SCAN of a compound with moments on an open d shell can be several times too narrow."]}, "run_times": {"this_property": ["r²SCAN finite-difference Γ-point phonons with their ground state (24 atoms, 45 k-points, spin-polarised): 66 min on 16 vCPUs (AMD EPYC).", "r²SCAN single point with Berry-phase polarisation, 45 runs (24 atoms, 80 k-points, spin-polarised): 2.8 to 7.0 min each on 16 vCPUs, summing to 3.5 h.", "HSE06 single point (24 atoms, 18 k-points, spin-polarised): 2.4 min on 16 vCPUs (AMD EPYC).", "HSE06 DFPT permittivity and Born charges with their ground state, stopped by an error, 2 runs (24 atoms, 18 k-points, spin-polarised): 66 to 75 min each on 32 vCPUs (AMD EPYC).", "PBEsol+U single point (24 atoms, 24 k-points, spin-polarised): 46 s on 4 vCPUs (AMD EPYC).", "PBEsol+U search for the lowest filling of the orbitals (24 atoms, 6 k-points, spin-polarised, light settings): 5.3 min on 4 vCPUs (Intel Xeon).", "PBEsol+U search for the lowest filling of the orbitals (24 atoms, 6 k-points, spin-polarised, light settings): 22 s on 16 vCPUs (Intel Xeon).", "PBEsol+U single point, 4 runs (24 atoms, spin-polarised): from 19 s (12 k-points, light settings) to 2.0 min (75 k-points) on 16 vCPUs (Intel Xeon), summing to 4.1 min.", "PBEsol+U single point with band energies, 2 runs (24 atoms, 75 k-points, spin-polarised): 5.6 min (bands at 118 k-points) and 6.2 min (bands at 93 k-points) on 16 vCPUs (Intel Xeon).", "PBEsol+U DFPT permittivity and Born charges with their ground state (24 atoms, 45 k-points, 96-point k-mesh for the field's response in a reduced basis, spin-polarised): 26 min on 16 vCPUs (Intel Xeon).", "Together these used 161 vCPU-hours."]}}